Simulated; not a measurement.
{"formula": "AgCoF6", "space_group": "P-1", "property": "band gap", "method": {"name": "HSE06, without phonons or spin–orbit coupling", "program": "dft", "known_error": "In our tests on 44 magnetic insulators of 3d metals, HSE06 missed the measured gap, mostly an edge of absorption, by 0.7 eV on average, and was usually too wide."}, "notes": ["Whether the gap is direct is judged in the zone of the magnetic cell, which is twice as large as the crystal's primitive cell and folds its bands.", "The remaining notes are on the crystal's structure and ground state.", "r²SCAN+U+rVV10 can choose the wrong magnetic order, or give one to a crystal that really has none."], "structure": {"cell": {"a": 4.846, "b": 4.898, "c": 5.343, "alpha": 64.71, "beta": 89.09, "gamma": 63.6}, "sites": [["Ag", "1a", 0, 0, 0], ["Co", "1f", 0.5, 0, 0.5], ["F", "2i", 0.1056, 0.1456, 0.2536], ["F", "2i", 0.2424, 0.1749, 0.7477], ["F", "2i", 0.456, 0.4161, 0.2861]], "relaxed_in": "r²SCAN+U+rVV10 (U = 2.3 eV on Co)", "starting_structure": "a calculated one, made by putting other elements into a structure from the Materials Project or the Crystallography Open Database and relaxing it with the learned potential PET-OMat"}, "values": {"band_gap_eV": 2.23, "gap_type": "direct", "least_direct_gap_eV": 2.23, "sizes_of_the_largest_moments_within_atomic_spheres_μB": {"Co": 3.06, "F": 0.2}}, "ground_state": {"method": "r²SCAN+U+rVV10", "program": "dft", "energy_above_hull_meV_per_atom": 14, "band_gap_eV": 0.87, "magnetic_order": "antiferromagnetic"}, "run_times": {"this_property": ["HSE06 single point with band energies (16 atoms, 40 k-points, bands at 7 k-points, spin-polarised): 51 s on 16 vCPUs (AMD EPYC)."]}}